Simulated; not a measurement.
{"formula": "Ba3P3O10Cl", "space_group": "Pca2_1", "property": "relaxed structure and ground state", "method": {"name": "r²SCAN+D4", "program": "dft", "in_general": "The crystal is relaxed with density functional theory in a plane-wave PAW code, using r²SCAN+D4, with spin. That is r²SCAN, a meta-GGA functional, with the D4 correction for dispersion forces. DFT starts from a learned potential's guess (PET-MAD or PET-OMat) where that lies near the starting structure, and from the starting structure too where the guess goes far. A few collinear magnetic orders are tried wherever a moment survives, and the relaxation keeps the starting symmetry unless such an order lowers it. All this is at 0 K, for perfectly ordered crystals, without zero-point energy, spin–orbit coupling or a Hubbard U. D4 adds an attraction between pairs of atoms, whose strength goes by their elements, their numbers of neighbours and their estimated charges, and a term for triples. For many elements the pairs' strength can change abruptly with the number of neighbours, which put steps of up to 40 meV per atom in the energies of their measured crystals as we scaled the cells. Such steps turned up with Be, Na, Mg, K, Ca, Cr, Mn, Fe, Co, Ni, Rb, Sr, Tc, Ru, Pd, In, Sn, Cs, Ba, Eu, Re, Os, Tl and Pb, though seldom with some of them. Smaller ones, of up to about 7 meV per atom, also turned up with some of the other elements, most often Mo and W."}, "notes": ["The dispersion term of r²SCAN+D4 can change abruptly with an atom's number of neighbours. As we scaled measured crystals' cells, this put steps of up to 10 meV per atom in the energies of some with Ba. We didn't check this crystal or its elements' references for such a step. One could make its cell and energy wrong."], "values": {"volume_Å3_per_atom": 16.49, "density_g_per_cm3": 4.15, "formation_energy_eV_per_atom": -2.984, "band_gap_eV": 6.08, "least_direct_gap_eV": 6.08, "magnetic_order": "none"}, "structure": {"cell": {"a": 14.202, "b": 5.579, "c": 14.152}, "sites": [["Ba", "4a", 0.0579, 0.0134, 0], ["Ba", "4a", 0.1831, 0.5012, 0.4257], ["Ba", "4a", 0.2026, 0.9979, 0.7125], ["P", "4a", 0.0326, 0.5001, 0.6534], ["P", "4a", 0.0838, 0.5141, 0.8607], ["P", "4a", 0.1798, 0.4906, 0.1299], ["O", "4a", 0.0088, 0.5171, 0.9365], ["O", "4a", 0.0246, 0.5402, 0.7636], ["O", "4a", 0.0482, 0.2404, 0.6317], ["O", "4a", 0.0692, 0.4093, 0.1247], ["O", "4a", 0.0987, 0.6775, 0.609], ["O", "4a", 0.1385, 0.2804, 0.8577], ["O", "4a", 0.1478, 0.7325, 0.8655], ["O", "4a", 0.187, 0.7358, 0.0844], ["O", "4a", 0.2111, 0.4863, 0.2317], ["O", "4a", 0.2228, 0.2895, 0.0711], ["Cl", "4a", 0.1184, 0.9975, 0.3575]], "relaxed_in": "r²SCAN+D4", "starting_structure": "a measured one from the Crystallography Open Database", "before_relaxation": {"space_group": "Pca2_1", "cell": {"a": 14.277, "b": 5.597, "c": 14.159}, "sites": [["Ba", "4a", 0.0577, 0.0127, 0], ["Ba", "4a", 0.1829, 0.4991, 0.4269], ["Ba", "4a", 0.2027, 0.9973, 0.7132], ["P", "4a", 0.0349, 0.5034, 0.6515], ["P", "4a", 0.0852, 0.5137, 0.8594], ["P", "4a", 0.1774, 0.4913, 0.1316], ["O", "4a", 0.0082, 0.5182, 0.9326], ["O", "4a", 0.0298, 0.5447, 0.7604], ["O", "4a", 0.0508, 0.2467, 0.6299], ["O", "4a", 0.0676, 0.4099, 0.1254], ["O", "4a", 0.098, 0.6797, 0.605], ["O", "4a", 0.1385, 0.2804, 0.8571], ["O", "4a", 0.1481, 0.7301, 0.8671], ["O", "4a", 0.1841, 0.7352, 0.0879], ["O", "4a", 0.208, 0.4827, 0.2329], ["O", "4a", 0.2205, 0.2921, 0.0728], ["Cl", "4a", 0.1205, 0.9963, 0.3612]]}}, "measured": ["Measured at an unlisted temperature: a = 14.277 Å, b = 5.597 Å and c = 14.159 Å (Yu et al., Journal of the American Chemical Society, 2013; COD 4120694). The relaxed volume is 0.9% smaller. In the measured cell, the relaxed fractional coordinates put every atom within 0.09 Å of its measured place."], "notes_on_the_results": {"notes": ["Relaxed Ba₃P₃O₁₀Cl: space group Pca2_1, 68 atoms in the primitive cell, 16.49 Å³ per atom, 4.15 g/cm³", "Neighbours: Ba1 has 9 O at 2.68 to 3.21 Å and 1 Cl at 3.22 Å [1 more O at 3.81 Å]. Ba2 has 7 O at 2.72 to 3.19 Å and 2 Cl at 3.07 and 3.11 Å [2 more O at 3.74 to 3.78 Å]. Ba3 has 8 O at 2.74 to 3.12 Å and 1 Cl at 3.27 Å [1 more O at 3.67 Å]. P1, P2 and P3 have 4 O at 1.50 to 1.64 Å. O1, O5, O6, O9 and O10 have 1 P at 1.50 to 1.52 Å and 3 Ba at 2.72 to 3.21 Å. O2 has 2 P at 1.58 and 1.62 Å (142° apart). O3 has 1 P at 1.50 Å and 2 Ba at 2.78 and 2.82 Å. O4 has 2 P at 1.58 and 1.64 Å (141° apart) and 1 Ba at 2.83 Å. O7 has 1 P at 1.52 Å and 3 Ba (1 at 2.74, 1 at 2.78 and 1 at 2.86 Å). O8 has 1 P at 1.51 Å and 3 Ba (1 at 2.68, 1 at 2.81 and 1 at 3.19 Å). Cl has 4 Ba at 3.07 to 3.27 Å. The shortest Ba–P distance is 3.42 Å.", "Formation energy: −2.984 eV per atom, from bcc Ba (space group Im-3m), black P (space group Cmce; measured enthalpies usually start from red P or else from white P, which lies higher), O₂ molecules and Cl₂ molecules.", "Magnetism: no moments survive from a start with parallel spins.", "Band gap (r²SCAN+D4): 6.08 eV, direct, at Γ."]}, "run_times": {"this_calculation": ["The learned potential PET-MAD, first guess at the structure, which DFT may not use (68 atoms): 23 s on 4 vCPUs (Intel Xeon).", "r²SCAN+D4 single point, 2 runs (68 atoms): 49 s (8 k-points, spin-polarised) and 90 s (32 k-points) on 16 vCPUs (Intel Xeon).", "r²SCAN+D4 relaxation (68 atoms, 8 k-points, 6 steps): 52 s on 16 vCPUs (Intel Xeon).", "r²SCAN+D4 single point with band energies, 2 runs (68 atoms, 8 k-points): 30 s (bands at 4 k-points) and 48 s (bands at 19 k-points) on 16 vCPUs.", "Together these used 73 vCPU-minutes."]}}